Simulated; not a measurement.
{"formula": "SrSbSe2F", "space_group": "P4/nmm", "property": "one free layer's structure and bands, and the energy to peel it off the crystal", "method": {"name": "r²SCAN+rVV10, with HSE06 for the gap that is marked so", "program": "dft", "known_error": "In our tests its exfoliation energies lay within the wide scatter of measurements for three crystals and 35% under the one measurement for a fourth, the gaps of 11 monolayers were on average a fifth narrower than tunnelling spectra give on a substrate (which itself narrows them), and the ionisation energies of three dichalcogenides were within 0.15 eV of the usual values on a substrate, so that with the narrow gaps their affinities came out 0.4 to 0.6 eV too large, while wide-gap BN's ionisation energy was 1.5 eV too small. Those tests were all without HSE06."}, "notes": ["The layer's other figures leave out spin–orbit coupling.", "The layer was relaxed with about 14 Å of vacuum between its images, keeping its symmetry, and wasn't tested for distortions or unstable vibrations. Its cell is converged to about 0.3% by its stress, with any steps made between relaxations in fixed cells.", "The space group and the ground state are the bulk crystal's, as are the sizes of the errors in the later notes, though their warnings about the method hold for the layer too.", "The remaining notes are on the crystal's structure and ground state.", "The ground state's two gaps alone don't show whether spin–orbit coupling has inverted the bands."], "caution": "Some of these results are doubtful; see the notes after them.", "values": {"exfoliation_energy_meV_per_Å2": 29.1, "exfoliation_energy_meV_per_atom": 49, "layer_band_gap_eV": 0.12, "layer_gap_is_direct": true, "layer_valence_top_at": "X", "layer_conduction_bottom_at": "X", "layer_band_gap_hse06_eV": 0.22, "layer_band_gap_with_spin_orbit_eV": 0.0, "layer_ionisation_energy_eV": 4.91, "layer_electron_affinity_eV": 4.8, "layer_magnetic_order": "none", "layer_thickness_between_outermost_nuclei_Å": 11.21, "layer_strain_when_freed_percent": -0.3, "layer_spacing_in_the_crystal_Å": 14.32, "shortest_contact_between_layers_Å": 3.49}, "structure": {"free_layer": {"layer_group_in_its_standard_setting": "p4/nmm", "cell": {"a": 4.072, "b": 4.072, "gamma": 90.0}, "columns": ["element", "x", "y", "height_Å"], "atoms": [["Sr", 0.5, 0.5, -1.424], ["Sr", 0.0, 0.0, 1.424], ["Sb", 0.0, 0.0, -5.238], ["Sb", 0.5, 0.5, 5.238], ["Se", 0.5, 0.5, -5.604], ["Se", 0.0, 0.0, -2.727], ["Se", 0.5, 0.5, 2.727], ["Se", 0.0, 0.0, 5.604], ["F", 0.0, 0.5, 0.0], ["F", 0.5, 0.0, 0.0]], "relaxed_in": "r²SCAN+rVV10"}, "bulk_crystal": {"origin_choice": 2, "cell": {"a": 4.082, "c": 14.318}, "sites": [["Sr", "2c", 0.25, 0.25, 0.099], ["Sb", "2c", 0.25, 0.25, 0.633], ["Se", "2c", 0.25, 0.25, 0.3895], ["Se", "2c", 0.25, 0.25, 0.8094], ["F", "2a", 0.75, 0.25, 0]], "relaxed_in": "r²SCAN+rVV10", "starting_structure": "a calculated one from the Materials Project"}}, "ground_state": {"method": "r²SCAN+rVV10", "program": "dft", "energy_above_hull_meV_per_atom": 0, "magnetic_order": "none"}, "notes_on_the_results": {"notes": ["Where the edges lie is less sure than the gap, since other valleys may come close.", "In HSE06, by the DFT code, at the same positions and without spin–orbit coupling, the layer's gap is 0.22 eV, direct or nearly so. The crystal's gap in HSE06 is 0.14 eV.", "In the DFT code's r²SCAN+rVV10, the layer's gap is none, or under 0.05 eV, with spin–orbit coupling and 0.12 eV without. The coupling may have inverted the bands, which wasn't tested.", "The shortest contact between the crystal's layers is Sb–Se, which may be partly a chemical bond, unlike those in the van der Waals crystals of our tests.", "The remaining notes are on the crystal's structure and ground state.", "The ground state's bands, in r²SCAN+rVV10, touch or overlap only slightly, and that functional can close a real gap."]}, "run_times": {"this_property": ["r²SCAN+rVV10 single point, 6 runs (10 atoms, 980 k-points): 12 to 51 s each on 16 vCPUs, summing to 2.8 min.", "r²SCAN+rVV10 single point, 3 runs (10 atoms, cell with vacuum): from 17 s (36 k-points) to 42 s (64 k-points) on 4 vCPUs, summing to 77 s.", "r²SCAN+rVV10 relaxation in a fixed cell, 3 runs (10 atoms, 196 k-points, cell with vacuum): from 32 s (5 steps) to 48 s (3 steps) on 16 vCPUs, summing to 2.0 min.", "r²SCAN+rVV10 single point with band energies, 6 runs (10 atoms, 64 k-points, cell with vacuum): from 8 s (bands at 46 k-points) to 24 s (bands at 90 k-points) on 16 vCPUs, summing to 97 s.", "r²SCAN+rVV10 single point with band energies, 2 runs (10 atoms, 64 k-points, bands at 1 k-point, cell with vacuum): 10 to 34 s each on 4 vCPUs.", "HSE06 single point with band energies, 18 runs (10 atoms): from 64 s (98 k-points, bands at 3 k-points) to 4.8 min (50 k-points, bands at 7 k-points) on 16 vCPUs, summing to 60 min.", "r²SCAN+rVV10+SOC single point with band energies, 2 runs (10 atoms, 36 k-points, cell with vacuum): 36 s (bands at 8 k-points) and 3.4 min (with a search for the band edges over many further k-points) on 16 vCPUs (AMD EPYC).", "Together these used 19 vCPU-hours."]}}